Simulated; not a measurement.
{"formula": "CsSO2F", "space_group": "Pnma", "property": "electronic permittivity and Born charges", "method": {"name": "HSE06 perturbation theory, with the ions held, on the structure from r²SCAN", "program": "dft", "known_error": "In our tests of HSE06 on 19 crystals without moments, the electronic permittivity was typically 2% from the measured one, and at worst 35% too low."}, "notes": ["The indices and the reflectance, at normal incidence, hold well below the gap and above the vibrations, and the polarisability is by Clausius and Mossotti's relation. A single permittivity is a mean over directions, and the single index and the reflectance follow from the mean electronic permittivity. The principal indices are listed lowest first, and the birefringence is their spread.", "Tensors have x along a and y in the plane of a and b, and a Born tensor is that of the atom at its site's listed position, with a row for each direction of the field.", "The structure's stability wasn't tested in HSE06.", "The remaining notes are on the crystal's structure and ground state.", "The gap in r²SCAN is typically 20 to 30% too narrow, by our tests."], "structure": {"cell": {"a": 7.868, "b": 6.734, "c": 7.96}, "sites": [["Cs", "4c", 0.1414, 0.25, 0.1112], ["S", "4c", 0.0648, 0.25, 0.6323], ["O", "8d", 0.0965, 0.0695, 0.7315], ["F", "4c", 0.2496, 0.25, 0.5076]], "relaxed_in": "r²SCAN", "starting_structure": "a calculated one from the Materials Project"}, "values": {"electronic_permittivity": 2.25, "refractive_index": 1.5, "principal_refractive_indices": [1.476, 1.494, 1.531], "birefringence": 0.055, "reflectance_below_the_gap": 0.04, "electronic_polarisability_Å3_per_formula_unit": 7.41, "electronic_permittivity_tensor": [[2.18, 0, 0], [0, 2.35, 0], [0, 0, 2.23]], "born_charges_e": [{"site": "Cs", "mean": 1.35, "tensor": [[1.3, 0, -0.03], [0, 1.41, 0], [0.01, 0, 1.35]]}, {"site": "S", "mean": 2.24, "tensor": [[1.73, 0, -0.52], [0, 2.85, 0], [-0.46, 0, 2.14]]}, {"site": "O", "mean": -1.24, "tensor": [[-0.74, -0.07, 0.01], [0.35, -1.82, 0.66], [-0.19, 0.43, -1.17]]}, {"site": "F", "mean": -1.11, "tensor": [[-1.56, 0, 0.57], [0, -0.62, 0], [0.94, 0, -1.16]]}]}, "ground_state": {"method": "r²SCAN", "program": "dft", "energy_above_hull_meV_per_atom": 53, "magnetic_order": "none"}, "run_times": {"this_property": ["HSE06 single point (20 atoms, 8 k-points): 19 s on 16 vCPUs (Intel Xeon).", "HSE06 DFPT permittivity and Born charges with their ground state (20 atoms, 8 k-points, further k-points of its own for the field's response): 99 s on 16 vCPUs (Intel Xeon).", "Together these used 31 vCPU-minutes."]}}